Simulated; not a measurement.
{"formula": "Zr6CrSi2", "space_group": "P-62m", "property": "altermagnetism and spin splitting", "method": {"name": "r²SCAN", "program": "dft", "known_error": "Its classing of a given order agreed with a second analysis for all 137 antiferromagnets in our tests, so it is as sure as the calculated order and structure."}, "notes": ["The remaining notes are on the crystal's structure and ground state.", "r²SCAN puts the magnetic metals Cr, Fe and Co too low in energy beside many of their compounds, so one that has been made can seem unstable, most of all where that element is among its competing phases.", "r²SCAN can give a metal moments that are too large, or that the real one lacks, and can choose the wrong order."], "caution": "The crystal's structure or ground state is in some doubt; see the notes after the results.", "structure": {"cell": {"a": 7.476, "c": 3.706}, "sites": [["Zr", "3f", 0.41, 0, 0], ["Zr", "3g", 0.7437, 0, 0.5], ["Cr", "1a", 0, 0, 0], ["Si", "2d", "1/3", "2/3", 0.5]], "relaxed_in": "r²SCAN", "starting_structure": "a guess, made by putting other elements into a known structure and scaling its cell"}, "values": {"is_altermagnet": false, "largest_spin_moment_within_a_sphere_μB": 2.45}, "ground_state": {"method": "r²SCAN", "program": "dft", "energy_above_hull_meV_per_atom": 136, "magnetic_order": "antiferromagnetic"}, "notes_on_the_results": {"notes": ["In the calculated order, spins are opposed in all of the Cr–Cr pairs at 3.71 Å. The real crystal's pattern can be another.", "It isn't an altermagnet, since a translation takes one spin's atoms to the other's, which makes the two spins' bands the same at every k-point. None of the orders that were searched is one.", "The remaining notes are on the crystal's structure and ground state.", "Against the structure on which the magnetic orders were first compared, the lowest one's relaxation strains the crystal by up to 1.0%."]}}